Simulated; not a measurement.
{"title": "Selective deposition: HfCp₂Me₂ [bis(cyclopentadienyl)dimethylhafnium] on a layer of the inhibitor BuSH [butanethiol] on amorphous HfO₂ with 6.7 OH per nm²", "layer": {"each_molecule_binds_by": "BuSH + OH* → C₄H₉S* + H₂O", "molecules_in_the_full_cell": 4, "molecules_per_nm2": 3.3, "note": "The layer is taken as given here, whether or not it would form and last at a process's temperature."}, "notation": "A star marks what is bound to the surface, and an inhibitor's group is written as its formula in square brackets.", "series": [{"series": "Selective deposition: HfCp₂Me₂ [bis(cyclopentadienyl)dimethylhafnium] on a layer of BuSH [butanethiol] on each surface", "what_changes": "the surface"}, {"series": "Selective deposition: each precursor on a layer of BuSH [butanethiol] on amorphous HfO₂ with 6.7 OH per nm²", "what_changes": "the precursor"}, {"series": "Selective deposition: HfCp₂Me₂ [bis(cyclopentadienyl)dimethylhafnium] on a layer of each inhibitor on amorphous HfO₂ with 6.7 OH per nm²", "what_changes": "the inhibitor"}], "method": {"slab": "The slab was cut from a glass that the learned potential PET-MAD-S 1.6 quenched from the melt, and that r²SCAN+rVV10 relaxed to zero stress. Its lower part is held, and carries three split water molecules. That potential placed the water, and annealed the slab, and r²SCAN+rVV10 then chose among several forms. Learned potentials proposed the layer's packing. For this record DFT relaxed all but the 49 held atoms of the slab's 153 (Hf₂₈C₁₆H₄₆S₄O₅₉), in a periodic cell of 11.05 by 10.82 Å at 92° (1.19 nm²) that is 32.5 Å high. Those atoms and that height are the full layer's.", "dft": "Plane-wave PAW DFT, with a cutoff of 540 eV (around which the plane waves fade out), the Γ point alone, Gaussian smearing of 0.01 eV and a dipole correction. Each gas is one molecule in a box, at the same cutoff. Structures were converged on r²SCAN+rVV10's own forces, to 0.05 eV/Å, or at worst 0.1, unless a doubt says otherwise, by our optimiser, in which a learned potential only chooses the next point. Each energy is then a single point with a search for lower electronic states, magnetic ones included. The values in HSE06-D3(BJ), optB88-vdW, rev-vdW-DF2 and ωB97M-V are such single points on r²SCAN+rVV10's structures, and not those methods' own minima or saddles.", "search": "The structures were proposed by the potential PET-MAD (PET-MAD-S 1.6, learned from r²SCAN without spin), with D3(BJ) added. For binding, the whole precursor was dropped on the layer from up to 32 starts, and the lowest were briefly annealed with the layer. A reaction's own start counts as bound too, unless the potential's way in to it has a hump that would hinder it. A lower start behind such a hump is noted, or listed as a reaction if it binds by over 1.8 eV. Each search's energies count from the lowest, in DFT, of a few forms of the layer alone, among them any lower one that it had itself made. These reactions were searched, unless a note says otherwise: the sort that is fastest on the clean face and up to two others, at the roomiest places that the layer leaves, and the likeliest of a few sorts of attack on the inhibitor. For each, the precursor was lowered into the layer from up to 32 starts, held with its bonds half made, and annealed. The lowest structures were climbed to saddles, or scanned along those bonds. Where the top was low, the precursor was also drawn back out by stages, to look for a higher point on its way in. DFT then converged the best path's top and its products, but didn't follow the path between them. A saddle has a negative curvature in DFT along the reacting bonds, and may have soft unstable motions besides. Where none was reached, the top is a structure that springs held, without the springs' energy, which can lie above or below the true saddle. Where the way in has a top too, the values are for the one whose free energy at 500 K is estimated to be higher, and each rate takes whichever is higher by its own method and temperature. A second learned potential also annealed some of the best structures, and its structure is used where DFT found that clearly lower. A lower pose or path, or another reaction altogether, may exist.", "states": "All of these are r²SCAN+rVV10's, unless a key names another method. An atom's number is its place in the cell, and a bonded neighbour is any atom within about 1.3 times the sum of the covalent radii, which at a saddle can be a mere contact. Energies count from the surface before the step, with any arriving gas far away. A slab's gap and edges are those of the whole thin slab at its k-points, surface states and underside included, so they aren't the material's own. The dipole is the whole cell's, and is positive where its positive end is on top. The room above a site is the mean distance to the inhibitors' nearest heavy atom from points 1.5, 3 and 4.5 Å above it, each counted up to 6 Å. Positions are those of the precursor and the atoms that hold it, with the vacuum along +z.", "rates": "Rates are by transition-state theory, from each named method's energies on r²SCAN+rVV10's structures, with a value for each temperature. The spread is the range of the methods' logarithms. rev-vdW-DF2 and optB88-vdW are close kin, so their agreement shows little. Gases are ideal, with their translation, rigid rotation, symmetry number and spin. Calculated vibrations are r²SCAN+rVV10's harmonic ones, of the whole molecule and of the surface's light atoms that it engages. A small imaginary one counts as real, and any under 50 cm⁻¹ is raised to that. Estimated vibrations come from a rule of ours, which turns a gas's rigid motions into soft vibrations and is fitted to calculated ones, so their prefactors are only typical ones. On 919 calculated states, most of them outside that fit, it misses the free energy's thermal part by 12% on average (about 13-fold in a rate at 280 °C), and by far more with bulky ligands, so it's shifted to match a like calculated state where there is one. For a bulky precursor that is bonded or reacting on an insulator's layer, that shift instead comes from fits of ours to how tightly its structure is held, made on about 4,000 calculated states. With each face left out in turn, they miss those states' thermal part by 5% on average (about threefold in a rate at 250 °C). They're less sure in the most crowded states, and at a top that is no saddle. Every site is taken to cover 0.2 nm², to match the calculated one, to ignore its neighbours and to trap each molecule that strikes it while it's empty. Desorption follows from that by detailed balance. “At once” marks a constant over kT/h, about 10¹³ s⁻¹, where this theory fails and no spread is given. A reaction's rate is how fast an unreacted site is converted for good, if that were its only reaction. A product can fall back until its by-product leaves, or until a further step uses it up, which is assumed to take a second. Only the time that a site spends unreacted is counted, so a rate can exceed that step's. The rate includes the wait for a molecule, so it can't exceed the collisions, and methods that all reach that limit may still differ on the barrier. Tunnelling, other conformers and a weakly bound molecule's free gliding are left out, so the spread isn't the whole error. These are single steps on an ideal face, and not rates of growth."}, "known_errors": ["This method's transition states missed our check against measurements: r²SCAN+rVV10 put 18 of 19, mostly of small molecules on silicon and metals, lower against the gas than experiments do, and was off by 0.38 eV on average (76% of their mean size, or 3.7 decades in a rate at 250 °C), and rev-vdW-DF2 by 0.30 eV (59%). A second check judged r²SCAN+rVV10's mean errors by pass marks that we fixed beforehand. Its measurements are mostly of small molecules, and its desorptions mostly of weakly bound ones, near 200 K. The 55 free-energy barriers to desorption from metals were 22% off, mostly too high, which passes, but is no better than guessing one value for all (rev-vdW-DF2 was 30% off, mostly too low, and misses). Without Au and Ag r²SCAN+rVV10's error is 32%, which would miss. The 31 on bare oxides and graphite were 18% off, which passes (rev-vdW-DF2 was 29% off, and misses). The 20 prefactors of desorption were 1.5 decades off, mostly too high, which only just passes, but is no better than guessing one value for all. The 16 free-energy barriers to a first reaction on metals were 26% off, mostly too low, which misses (rev-vdW-DF2 was 26% off, mostly too low, and misses). The 14 free-energy barriers to a layer's decomposition on metals were 51% off, mostly too high, which misses, and is no better than guessing one value for all (rev-vdW-DF2 was 50% off, and misses). The worst was four times too high, in a perfect layer that left its fragments no free site, and 3 more layers gave no value. The 10 chances that a precursor reacts at a collision were 4.2 decades off, too high in 8, which misses, and is no better than guessing one value for all (rev-vdW-DF2 was 4.0 decades off, too high in 8, and misses). About half of those references are our estimates from the dose that saturates a face, whereas the calculation is for its best site. The 12 chances that H₂ or CH₄ reacts at a collision with a metal were 1.6 decades off, too high in 12, which passes (rev-vdW-DF2 was 1.0 decades off, too high in 10, and passes). The 43 full layers' densities were 27% off, which misses. On metals the outcome was right for 42 of 43 molecules that react on heating, and 18 of 27 that leave whole, which misses. Another 5 of its slowest cases hadn't ended. No rate was checked for a precursor of Mo, Ru or Hf, on a native oxide, or for any precursor on a layer.", "The layer is one packing in a small periodic cell, on an ideal slab, and a missing molecule repeats in every cell. A real layer has a range of gaps, and boundaries and dirt, and can spread aside to make room. A co-reactant can also change it, as by hydrolysing a silane's remaining ligands. So these numbers don't say whether a real film grows. No barrier in a layer has been checked against a measurement.", "Forty cases on layers were searched again, from another seed and with twice the effort. In r²SCAN+rVV10, 76 bound states moved by 0.06 eV on average (5% of the binding), and three were lower by 0.2 to 0.9 eV. 126 reactions' tops moved by 0.15 eV (13% of their mean distance from the gas's level): 12 were lower by 0.2 to 1.3 eV, and 14 higher by 0.2 to 1.0. So the fastest rate at 250 °C moved over a hundredfold on 17 of 75 faces. Both searches share their potentials and their rules for sites, and can miss the same path.", "Outside the rates, energies are electronic ones, extrapolated to no smearing, with no zero-point, thermal or entropy terms and no spin–orbit coupling. They hold for this slab and coverage, and the slab's size wasn't varied for this case.", "These are calculated steps on ideal slabs, and no forecast of whether or where a film grows, even where the methods agree. A rule that we built on such steps called 22 of 50 published cases of selective deposition rightly (44%), where always saying “no selectivity” gets 25."], "doubts": ["This is one patch of 1.2 nm² of one glass, whose sites differ from each other and from other patches'."], "on_the_full_layer": {"the_layer_alone": {"room_above_the_roomiest_site_Å": 2.7, "gap_eV": {"r²SCAN+rVV10": 3.86, "HSE06-D3(BJ)": 4.75}, "band_edges_from_the_vacuum_eV": {"r²SCAN+rVV10": {"highest_filled": -5.71, "lowest_empty": -1.85}, "HSE06-D3(BJ)": {"highest_filled": -6.21, "lowest_empty": -1.46}}, "dipole_e_Å": 0.21}, "binding": {"value": {"quantity": "adsorption energy of the whole precursor, which is negative where it binds", "eV": {"r²SCAN+rVV10": -0.72, "HSE06-D3(BJ)": -0.75, "optB88-vdW": -0.93, "rev-vdW-DF2": -0.61, "ωB97M-V": -0.87}, "agreement": "The slab's 5 methods with dispersion agree on the sign, and span 0.32 eV, or 44% of r²SCAN+rVV10's value."}, "held_by": "no bond or hydrogen bond, going by distances", "shortest_distances_Å": {"its Hf to an inhibitor's H": 3.25}, "height_of_its_Hf_above_the_undisturbed_layer's_highest_heavy_atom_Å": 1.2, "bader_charge_of_the_bound_molecule_e": 0.01}, "reactions": [{"sort": "exchange of its Me with the face's O–H", "equation": "O–H* + HfCp₂Me₂ → O–Hf(C₅H₅)₂Me* + CH₄"}, {"sort": "exchange of its C₅H₅ with the face's O–H", "equation": "O–H* + HfCp₂Me₂ → O–Hf(C₅H₅)Me₂* + CpH"}, {"sort": "an attack at the S that anchors the inhibitor, with a ligand going to the face's Hf", "equation": "[C₄H₉S]* + HfCp₂Me₂ → Me* + [C₄H₉S]Hf(C₅H₅)₂Me"}], "not_searched": ["The clean face's reaction HfCp₂Me₂ → Hf(C₅H₅)₂Me* + Me* wasn't searched here."], "rates": {"celsius": [150, 250, 350], "gas_pressure_Pa": 10, "log10_collisions_with_a_site_per_second": [4.1, 4.1, 4.1], "the_whole_molecule": {"vibrations": "estimated", "entropy_of_adsorption_J_per_mol_K_at_250_C_and_1_bar": -190, "desorption": {"log10_prefactor_per_second_at_250_C": 17.8, "arrhenius_activation_energy_eV_at_250_C": {"r²SCAN+rVV10": 0.6, "rev-vdW-DF2": 0.49, "optB88-vdW": 0.81, "HSE06-D3(BJ)": 0.64, "ωB97M-V": 0.75}, "log10_rate_constant_per_second": {"r²SCAN+rVV10": [10.6, 12.0, 12.9], "rev-vdW-DF2": [11.9, 13.0, "at once"], "optB88-vdW": [8.1, 9.9, 11.2], "HSE06-D3(BJ)": [10.2, 11.7, 12.6], "ωB97M-V": [8.8, 10.5, 11.7], "spread": [3.8, 3.1, null]}}, "log10_share_of_sites_taken_if_it_did_not_react": {"r²SCAN+rVV10": [-6.4, -7.9, -8.8], "rev-vdW-DF2": [-7.7, -8.9, -9.7], "optB88-vdW": [-3.9, -5.8, -7.1], "HSE06-D3(BJ)": [-6.0, -7.6, -8.6], "ωB97M-V": [-4.7, -6.4, -7.6], "spread": [3.8, 3.1, 2.6]}}, "reactions": [{"equation": "O–H* + HfCp₂Me₂ → O–Hf(C₅H₅)₂Me* + CH₄"}, {"equation": "O–H* + HfCp₂Me₂ → O–Hf(C₅H₅)Me₂* + CpH"}, {"equation": "[C₄H₉S]* + HfCp₂Me₂ → Me* + [C₄H₉S]Hf(C₅H₅)₂Me, where the inhibitor's group is in square brackets", "vibrations": "calculated and estimated", "over_its_transition_state_from_the_bound_molecule": {"log10_prefactor_per_second_at_250_C": 11.2, "arrhenius_activation_energy_eV_at_250_C": {"r²SCAN+rVV10": 1.26, "rev-vdW-DF2": 1.27, "optB88-vdW": 1.26, "HSE06-D3(BJ)": 1.25, "ωB97M-V": 1.22}, "log10_rate_constant_per_second": {"r²SCAN+rVV10": [-3.9, -1.0, 0.9], "rev-vdW-DF2": [-4.0, -1.1, 0.9], "optB88-vdW": [-3.9, -1.0, 0.9], "HSE06-D3(BJ)": [-3.7, -0.9, 1.1], "ωB97M-V": [-3.4, -0.6, 1.3], "spread": [0.6, 0.5, 0.4]}}, "log10_reverse_rate_constant_per_second": {"r²SCAN+rVV10": [10.1, 10.6, 11.0], "rev-vdW-DF2": [10.5, 11.0, 11.3], "optB88-vdW": [10.4, 10.9, 11.2], "HSE06-D3(BJ)": [10.2, 10.7, 11.1], "ωB97M-V": [9.5, 10.1, 10.6], "spread": [1.0, 0.9, 0.7]}, "desorption_of_its_by_product": "at once", "log10_chance_that_a_colliding_molecule_reacts_before_it_leaves": {"r²SCAN+rVV10": [-14.5, -13.0, -12.0], "rev-vdW-DF2": [-15.9, -14.1, -12.9], "optB88-vdW": [-12.0, -11.0, -10.2], "HSE06-D3(BJ)": [-13.9, -12.5, -11.6], "ωB97M-V": [-12.2, -11.2, -10.4], "spread": [3.9, 3.1, 2.7]}, "log10_rate_per_site_per_second_if_it_were_the_only_reaction": {"r²SCAN+rVV10": [-10.3, -8.9, -7.9], "rev-vdW-DF2": [-11.7, -10.0, -8.9], "optB88-vdW": [-7.8, -6.9, -6.2], "HSE06-D3(BJ)": [-9.7, -8.4, -7.5], "ωB97M-V": [-8.1, -7.1, -6.4], "spread": [3.9, 3.1, 2.7]}}]}}, "on_the_layer_with_one_molecule_missing": {"the_layer_alone": {"room_above_the_roomiest_site_Å": 3.8, "gap_eV": {"r²SCAN+rVV10": 4.25, "HSE06-D3(BJ)": 5.17}, "band_edges_from_the_vacuum_eV": {"r²SCAN+rVV10": {"highest_filled": -5.83, "lowest_empty": -1.59}, "HSE06-D3(BJ)": {"highest_filled": -6.34, "lowest_empty": -1.17}}, "dipole_e_Å": 0.38}, "binding": {"value": {"quantity": "adsorption energy of the whole precursor, which is negative where it binds", "eV": {"r²SCAN+rVV10": -0.81, "HSE06-D3(BJ)": -0.91, "optB88-vdW": -1.04, "rev-vdW-DF2": -0.74, "ωB97M-V": -0.94}, "agreement": "The slab's 5 methods with dispersion agree on the sign, and span 0.30 eV, or 37% of r²SCAN+rVV10's value."}, "held_by": "no bond or hydrogen bond, going by distances", "shortest_distances_Å": {"its C to an inhibitor's H": 2.43}, "height_of_its_Hf_above_the_undisturbed_layer's_highest_heavy_atom_Å": 1.9, "bader_charge_of_the_bound_molecule_e": 0.0}, "reactions": [{"sort": "exchange of its Me with the face's O–H", "equation": "O–H* + HfCp₂Me₂ → O–Hf(C₅H₅)₂Me* + CH₄"}, {"sort": "exchange of its C₅H₅ with the face's O–H", "equation": "O–H* + HfCp₂Me₂ → O–Hf(C₅H₅)Me₂* + CpH", "outcome": "DFT converged a saddle, which in the learned potential leads from the whole precursor to the products. On the way in between the inhibitors, the potential found no hump that lay above both its own top of the reaction and a level 1.1 eV under the gas.", "values": [{"quantity": "energy of the saddle, from the layer and the gas apart", "eV": {"r²SCAN+rVV10": 0.36, "HSE06-D3(BJ)": 0.29, "optB88-vdW": 0.1, "rev-vdW-DF2": 0.52, "ωB97M-V": 0.32}, "agreement": "The slab's 5 methods with dispersion agree on the sign, and span 0.42 eV, or 117% of r²SCAN+rVV10's value."}, {"quantity": "barrier, from the bound precursor to the saddle", "eV": {"r²SCAN+rVV10": 1.17, "HSE06-D3(BJ)": 1.21, "optB88-vdW": 1.14, "rev-vdW-DF2": 1.26, "ωB97M-V": 1.26}, "agreement": "The slab's 5 methods with dispersion span 0.12 eV, or 10% of r²SCAN+rVV10's value."}, {"quantity": "that top less the same reaction's on the clean face, each from its own reactants apart, in its own cell and at its own best site, which needn't be the same one", "eV": {"r²SCAN+rVV10": 0.39, "HSE06-D3(BJ)": 0.43, "optB88-vdW": 0.19, "rev-vdW-DF2": 0.29, "ωB97M-V": 0.27}, "agreement": "The slab's 5 methods with dispersion agree on the sign, and span 0.24 eV, or 62% of r²SCAN+rVV10's value."}, {"quantity": "reaction energy with all the products on the surface, from the layer and the gas apart", "eV": {"r²SCAN+rVV10": -0.7, "HSE06-D3(BJ)": -0.92, "optB88-vdW": -1.11, "rev-vdW-DF2": -0.66, "ωB97M-V": -0.87}, "agreement": "The slab's 5 methods with dispersion agree on the sign, and span 0.45 eV, or 64% of r²SCAN+rVV10's value."}, {"quantity": "reaction energy with its last product in the gas, from the layer and the gas apart", "eV": {"r²SCAN+rVV10": -0.31, "HSE06-D3(BJ)": -0.51, "optB88-vdW": -0.61, "rev-vdW-DF2": -0.3, "ωB97M-V": -0.45}, "agreement": "The slab's 5 methods with dispersion agree on the sign, and span 0.31 eV, or 100% of r²SCAN+rVV10's value."}], "states": [{"state": "the reaction's top", "energy_eV": 0.36, "lengths_Å": {"H99–C153": 1.37, "Hf142–O98": 2.06, "O98–H99": 1.28, "Hf142–C153": 3.52, "Hf142–C154": 3.86, "Hf142–C155": 3.44, "Hf142–C156": 2.77, "Hf142–C157": 2.91}, "height_of_its_Hf_above_the_undisturbed_layer's_highest_heavy_atom_Å": 0.0, "bonded_neighbours_Å": {"O98": "Hf55 2.04, Hf142 2.06", "H99": "C153 1.37", "Hf142": "O98 2.06, 8 C at 2.22 to 2.77", "C153": "H158 1.08, H99 1.37, C157 1.44, C154 1.44"}, "bader_charges_e": {"O98": -1.29, "H99": 0.43, "Hf142": 2.32, "C153": -0.19}, "gap_eV": {"r²SCAN+rVV10": 3.49, "HSE06-D3(BJ)": 4.32}, "dipole_e_Å": 0.1}, {"state": "the products on the surface", "energy_eV": -0.7, "lengths_Å": {"H99–C153": 1.1, "Hf142–O98": 1.9, "O98–H99": 6.38, "Hf142–C153": 5.3, "Hf142–C154": 5.23, "Hf142–C155": 6.35, "Hf142–C156": 5.12, "Hf142–C157": 4.74}, "height_of_its_Hf_above_the_undisturbed_layer's_highest_heavy_atom_Å": -0.1, "bonded_neighbours_Å": {"O98": "Hf142 1.90, Hf55 1.96", "H99": "C153 1.10", "Hf142": "O98 1.90, C163 2.22, C167 2.22, C144 2.47, C143 2.48, C145 2.54, C147 2.54, C146 2.58", "C153": "H99 1.10, H158 1.10, C154 1.49, C157 1.50"}, "bader_charges_e": {"O98": -1.27, "H99": 0.03, "Hf142": 2.33, "C153": 0.01}, "gap_eV": {"r²SCAN+rVV10": 3.88, "HSE06-D3(BJ)": 4.76}, "dipole_e_Å": 0.27}, {"state": "the surface without what leaves", "energy_eV": -0.31, "lengths_Å": {"Hf142–O98": 1.9}, "height_of_its_Hf_above_the_undisturbed_layer's_highest_heavy_atom_Å": -0.1, "bonded_neighbours_Å": {"O98": "Hf142 1.90, Hf55 1.96", "Hf142": "O98 1.90, C167 2.22, C163 2.22, C144 2.47, C143 2.48, C145 2.53, C147 2.53, C146 2.57"}, "bader_charges_e": {"O98": -1.27, "Hf142": 2.33}, "gap_eV": {"r²SCAN+rVV10": 4.25, "HSE06-D3(BJ)": 5.19}, "dipole_e_Å": 0.3}]}, {"sort": "an attack at the S that anchors the inhibitor, with a ligand going to the face's Hf", "equation": "[C₄H₉S]* + HfCp₂Me₂ → Me* + [C₄H₉S]Hf(C₅H₅)₂Me", "outcome": "DFT converged a saddle. On the way in between the inhibitors, the potential found no hump that lay above both its own top of the reaction and a level 1.1 eV under the gas.", "doubts": ["Some of these results are doubtful; see the notes after them."], "values": [{"quantity": "energy of the saddle, from the layer and the gas apart", "eV": {"r²SCAN+rVV10": 0.37, "HSE06-D3(BJ)": 0.26, "optB88-vdW": 0.22, "rev-vdW-DF2": 0.52, "ωB97M-V": 0.17}, "agreement": "The slab's 5 methods with dispersion agree on the sign, and span 0.35 eV, or 95% of r²SCAN+rVV10's value."}, {"quantity": "barrier, from the bound precursor to the saddle", "eV": {"r²SCAN+rVV10": 1.18, "HSE06-D3(BJ)": 1.17, "optB88-vdW": 1.26, "rev-vdW-DF2": 1.26, "ωB97M-V": 1.11}, "agreement": "The slab's 5 methods with dispersion span 0.15 eV, or 13% of r²SCAN+rVV10's value."}, {"quantity": "reaction energy with all the products on the surface, from the layer and the gas apart", "eV": {"r²SCAN+rVV10": 0.29, "HSE06-D3(BJ)": 0.18, "optB88-vdW": 0.14, "rev-vdW-DF2": 0.45, "ωB97M-V": 0.07}, "agreement": "The slab's 5 methods with dispersion agree on the sign, and span 0.38 eV, or 131% of r²SCAN+rVV10's value."}, {"quantity": "reaction energy with its last product in the gas, from the layer and the gas apart", "eV": {"r²SCAN+rVV10": 0.86, "HSE06-D3(BJ)": 1.05, "optB88-vdW": 0.95, "rev-vdW-DF2": 0.78, "ωB97M-V": 0.97}, "agreement": "The slab's 5 methods with dispersion agree on the sign, and span 0.27 eV, or 31% of r²SCAN+rVV10's value."}], "states": [{"state": "the reaction's top", "energy_eV": 0.37, "lengths_Å": {"Hf142–S132": 2.88, "C163–Hf55": 2.51, "Hf142–C163": 2.57, "S132–Hf55": 2.97}, "height_of_its_Hf_above_the_undisturbed_layer's_highest_heavy_atom_Å": -0.2, "bonded_neighbours_Å": {"Hf55": "O80 2.01, O98 2.03, O72 2.13, O70 2.16, O92 2.19, C163 2.51, S132 2.97", "S132": "C131 1.83, Hf71 2.76, Hf142 2.88, Hf55 2.97", "Hf142": "12 C at 2.28 to 2.58, S132 2.88", "C163": "H166 1.08, H165 1.08, H164 1.08, Hf55 2.51, Hf142 2.57"}, "bader_charges_e": {"Hf55": 2.66, "S132": -0.68, "Hf142": 2.14, "C163": -0.56}, "gap_eV": {"r²SCAN+rVV10": 3.53, "HSE06-D3(BJ)": 4.36}, "dipole_e_Å": 0.67}, {"state": "the products on the surface", "energy_eV": 0.29, "lengths_Å": {"Hf142–S132": 2.76, "C163–Hf55": 2.38, "Hf142–C163": 2.8, "S132–Hf55": 2.97}, "height_of_its_Hf_above_the_undisturbed_layer's_highest_heavy_atom_Å": -0.3, "bonded_neighbours_Å": {"Hf55": "O98 2.03, O80 2.05, O72 2.13, O70 2.17, O92 2.20, C163 2.38, S132 2.97", "S132": "C131 1.83, Hf142 2.76, Hf71 2.80, Hf55 2.97", "Hf142": "12 C at 2.28 to 2.80, H164 2.29, S132 2.76", "C163": "H166 1.09, H164 1.10, H165 1.10, Hf55 2.38, Hf142 2.80"}, "bader_charges_e": {"Hf55": 2.66, "S132": -0.67, "Hf142": 2.14, "C163": -0.42}, "gap_eV": {"r²SCAN+rVV10": 3.66, "HSE06-D3(BJ)": 4.54}, "dipole_e_Å": 0.8}, {"state": "the surface without what leaves", "energy_eV": 0.86, "lengths_Å": {"C163–Hf55": 2.57}, "bonded_neighbours_Å": {"Hf55": "O80 1.95, O98 2.00, O72 2.11, O70 2.11, O92 2.22, C163 2.57", "C163": "H164 1.09, H166 1.10, H165 1.11, Hf71 2.39, Hf55 2.57"}, "bader_charges_e": {"Hf55": 2.67, "C163": -0.59}, "gap_eV": {"r²SCAN+rVV10": 4.26, "HSE06-D3(BJ)": 5.17}, "dipole_e_Å": 0.39}], "notes_on_the_results": {"doubts": ["Its saddle wasn't followed down to the reactants and the products.", "The surface without what leaves was built afresh from the undisturbed layer, which gave a lower form than the search's own. No path to that form was searched."]}}], "not_searched": ["The clean face's reaction HfCp₂Me₂ → Hf(C₅H₅)₂Me* + Me* wasn't searched here."], "rates": {"celsius": [150, 250, 350], "gas_pressure_Pa": 10, "log10_collisions_with_a_site_per_second": [4.1, 4.1, 4.1], "the_whole_molecule": {"vibrations": "estimated", "entropy_of_adsorption_J_per_mol_K_at_250_C_and_1_bar": -190, "desorption": {"log10_prefactor_per_second_at_250_C": 17.8, "arrhenius_activation_energy_eV_at_250_C": {"r²SCAN+rVV10": 0.7, "rev-vdW-DF2": 0.63, "optB88-vdW": 0.93, "HSE06-D3(BJ)": 0.8, "ωB97M-V": 0.83}, "log10_rate_constant_per_second": {"r²SCAN+rVV10": [9.5, 11.1, 12.1], "rev-vdW-DF2": [10.3, 11.7, 12.7], "optB88-vdW": [6.7, 8.9, 10.3], "HSE06-D3(BJ)": [8.2, 10.1, 11.3], "ωB97M-V": [7.9, 9.8, 11.1], "spread": [3.6, 2.8, 2.4]}}, "log10_share_of_sites_taken_if_it_did_not_react": {"r²SCAN+rVV10": [-5.3, -7.0, -8.1], "rev-vdW-DF2": [-6.1, -7.6, -8.6], "optB88-vdW": [-2.6, -4.8, -6.2], "HSE06-D3(BJ)": [-4.1, -6.0, -7.2], "ωB97M-V": [-3.8, -5.7, -7.0], "spread": [3.5, 2.8, 2.4]}}, "reactions": [{"equation": "O–H* + HfCp₂Me₂ → O–Hf(C₅H₅)₂Me* + CH₄"}, {"equation": "O–H* + HfCp₂Me₂ → O–Hf(C₅H₅)Me₂* + CpH", "vibrations": "estimated", "over_its_transition_state_from_the_bound_molecule": {"log10_prefactor_per_second_at_250_C": 12.9, "log10_rate_constant_per_second": {"r²SCAN+rVV10": [0.1, 2.5, 4.2], "rev-vdW-DF2": [-1.0, 1.6, 3.5], "optB88-vdW": [0.4, 2.7, 4.4], "HSE06-D3(BJ)": [-0.4, 2.2, 3.9], "ωB97M-V": [-1.0, 1.6, 3.5], "spread": [1.4, 1.1, 0.9]}}, "log10_rate_per_site_per_second_if_it_were_the_only_reaction": {"r²SCAN+rVV10": [-5.3, -4.5, -3.9], "rev-vdW-DF2": [-7.1, -6.0, -5.2], "optB88-vdW": [-2.2, -2.0, -1.8], "HSE06-D3(BJ)": [-4.5, -3.8, -3.4], "ωB97M-V": [-4.8, -4.1, -3.6], "spread": [4.9, 4.0, 3.4]}}, {"equation": "[C₄H₉S]* + HfCp₂Me₂ → Me* + [C₄H₉S]Hf(C₅H₅)₂Me, where the inhibitor's group is in square brackets", "vibrations": "estimated", "over_its_transition_state_from_the_bound_molecule": {"log10_prefactor_per_second_at_250_C": 11.2, "log10_rate_constant_per_second": {"r²SCAN+rVV10": [-3.1, -0.4, 1.5], "rev-vdW-DF2": [-4.1, -1.2, 0.8], "optB88-vdW": [-4.0, -1.1, 0.9], "HSE06-D3(BJ)": [-3.0, -0.3, 1.6], "ωB97M-V": [-2.3, 0.3, 2.0], "spread": [1.8, 1.5, 1.2]}}, "log10_rate_per_site_per_second_if_it_were_the_only_reaction": {"r²SCAN+rVV10": [-8.4, -7.4, -6.6], "rev-vdW-DF2": [-10.2, -8.8, -7.8], "optB88-vdW": [-6.8, -5.9, -5.4], "HSE06-D3(BJ)": [-7.8, -6.3, -5.7], "ωB97M-V": [-6.7, -5.5, -5.0], "spread": [3.5, 3.3, 2.8]}}]}}, "run_times": ["annealing of the layer with the learned potential PET-MAD and D3(BJ), 2 runs (141 to 153 atoms): 568 to 1,137 s each on 16 vCPUs (AMD EPYC).", "search for the precursor's poses on the layer with the learned potential PET-MAD and D3(BJ), 2 runs (170 to 182 atoms): 708 to 838 s each on 16 vCPUs (AMD EPYC).", "search for the precursor's reaction in the layer with the learned potential PET-MAD and D3(BJ), 6 runs (170 to 182 atoms): 2,423 to 4,164 s each on 16 vCPUs (AMD EPYC).", "r²SCAN+rVV10 relaxation of a molecule in the DFT code, with the learned potential PET-MAD choosing the steps, 3 runs (29 to 39 atoms): 43 to 69 s each on 16 vCPUs (AMD EPYC).", "r²SCAN+rVV10 single point of a molecule in the DFT code, with a search for lower electronic states, 3 runs (29 to 39 atoms): 41 to 51 s each on 16 vCPUs (AMD EPYC).", "r²SCAN+rVV10 relaxation, with the learned potential PET-MAD choosing the steps, 30 runs (131 to 182 atoms): 49 to 269 s each on 16 vCPUs (AMD EPYC, Intel Xeon).", "anneals by molecular dynamics, and relaxations with a learned potential, and not DFT, 8 runs (170 to 182 atoms): 58 to 199 s each on one shared H100.", "r²SCAN+rVV10 single point, with a search for lower electronic states, 24 runs (131 to 182 atoms): 105 to 827 s each on 16 vCPUs (AMD EPYC, Intel Xeon).", "r²SCAN+rVV10 search for a saddle in the DFT code, with the learned potential PET-MAD choosing the steps, 11 runs (170 to 182 atoms): 109 to 605 s each on 16 vCPUs (AMD EPYC, Intel Xeon).", "r²SCAN+rVV10 relaxation of a molecule in the DFT code, with the learned potential PET-MAD choosing the steps, 2 runs (5 to 11 atoms): 27 to 29 s each on 8 vCPUs (AMD EPYC).", "r²SCAN+rVV10 single point of a molecule in the DFT code, with a search for lower electronic states, 2 runs (5 to 11 atoms): 23 to 53 s each on 8 vCPUs (AMD EPYC).", "rev-vdW-DF2 single point, with a search for lower electronic states, 3 runs (131 to 153 atoms): 89 to 154 s each on 16 vCPUs (AMD EPYC).", "optB88-vdW single point, with a search for lower electronic states, 3 runs (131 to 153 atoms): 88 to 149 s each on 16 vCPUs (AMD EPYC).", "HSE06-D3(BJ) single point, with a search for lower electronic states, 2 runs (141 to 153 atoms): 24 to 31 s each on one H200.", "ωB97M-V single point, with a search for lower electronic states, 2 runs (141 to 153 atoms): 43 to 54 s each on one H200.", "rev-vdW-DF2 single point of a molecule in the DFT code, with a search for lower electronic states, 3 runs (29 to 39 atoms): 24 to 95 s each on 16 vCPUs (AMD EPYC, Intel Xeon).", "optB88-vdW single point of a molecule in the DFT code, with a search for lower electronic states, 3 runs (29 to 39 atoms): 30 to 72 s each on 16 vCPUs (AMD EPYC, Intel Xeon).", "HSE06-D3(BJ) single point of a molecule in the DFT code, with a search for lower electronic states (29 atoms): 14 s on one H200.", "ωB97M-V single point of a molecule in the DFT code, with a search for lower electronic states (29 atoms): 17 s on one H200.", "rev-vdW-DF2 single point of a molecule in the DFT code, with a search for lower electronic states, 2 runs (5 to 11 atoms): 16 to 24 s each on 8 vCPUs (AMD EPYC).", "optB88-vdW single point of a molecule in the DFT code, with a search for lower electronic states, 2 runs (5 to 11 atoms): 17 s each on 8 vCPUs (AMD EPYC).", "HSE06-D3(BJ) single point of a molecule in the DFT code, with a search for lower electronic states, 2 runs (5 to 11 atoms): 14 to 21 s each on 8 vCPUs (AMD EPYC).", "ωB97M-V single point of a molecule in the DFT code, with a search for lower electronic states, 2 runs (5 to 11 atoms): 60 to 65 s each on 8 vCPUs (AMD EPYC).", "HSE06-D3(BJ) single point of a molecule in the DFT code, with a search for lower electronic states, 2 runs (39 atoms): 149 to 216 s each on 16 vCPUs (Intel Xeon).", "ωB97M-V single point of a molecule in the DFT code, with a search for lower electronic states, 2 runs (39 atoms): 323 to 426 s each on 16 vCPUs (AMD EPYC, Intel Xeon).", "rev-vdW-DF2 single points on 10 structures in the DFT code, with a search for lower electronic states (182 atoms): 2,118 s on 16 vCPUs (Intel Xeon).", "optB88-vdW single points on 10 structures in the DFT code, with a search for lower electronic states (182 atoms): 2,078 s on 16 vCPUs (Intel Xeon).", "HSE06-D3(BJ) single points on 10 structures in the DFT code, with a search for lower electronic states (182 atoms): 12,269 s on 16 vCPUs (Intel Xeon).", "ωB97M-V single points on 10 structures in the DFT code, with a search for lower electronic states (182 atoms): 43,833 s on 16 vCPUs (Intel Xeon).", "r²SCAN+rVV10 force constants by finite differences in the DFT code, 9 runs (29 to 182 atoms): 297 to 2,429 s each on 16 vCPUs (AMD EPYC, Intel Xeon).", "r²SCAN+rVV10 held relaxation, with the learned potential PET-MAD choosing the steps (170 atoms): 190 s on 16 vCPUs (Intel Xeon).", "rev-vdW-DF2 single points on 11 structures in the DFT code, with a search for lower electronic states (170 atoms): 2,147 s on 16 vCPUs (Intel Xeon).", "optB88-vdW single points on 11 structures in the DFT code, with a search for lower electronic states (170 atoms): 2,079 s on 16 vCPUs (Intel Xeon).", "HSE06-D3(BJ) single points on 11 structures in the DFT code, with a search for lower electronic states (170 atoms): 6,329 s on 16 vCPUs (AMD EPYC).", "a run of the DFT code that needed more memory (170 atoms): 7,974 s on 16 vCPUs (Intel Xeon).", "ωB97M-V single points on 11 structures in the DFT code, with a search for lower electronic states (170 atoms): 42,929 s on 32 vCPUs (Intel Xeon).", "HSE06-D3(BJ) single point, with a search for lower electronic states (131 atoms): 848 s on 16 vCPUs (AMD EPYC).", "ωB97M-V single point, with a search for lower electronic states (131 atoms): 1,597 s on 16 vCPUs (AMD EPYC)."]}